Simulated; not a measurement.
{"formula": "Mn2Fe3", "space_group": "P4/mmm", "property": "magnetic ground state among collinear orders", "method": {"name": "r²SCAN", "program": "dft", "known_error": "On metals of V to Ni other than oxides and halides in our tests, it told rightly whether a magnet has a net moment or is an antiferromagnet in 82 of 96, made strong magnets' net moments 14% too large on average, and gave moments to 13 of 22 that have no magnetic order. Its competing phases and elements may have used one too. Put on one zero, their energies agreed within 0.13 meV per atom in nine of ten, but about one magnetic run in fifty ended in another state."}, "notes": ["The moments are spins alone, and a site's is that within a sphere whose radius is about 0.4 of its atom's shortest bond.", "A label such as Mn1 counts that element's sites, in the structure's order.", "Moments that are too large can reverse the polarisation's sign, as they do in iron.", "r²SCAN puts the magnetic metals Cr, Fe and Co too low in energy beside many of their compounds, so one that has been made can seem unstable, most of all where that element is among its competing phases.", "In our tests r²SCAN made most magnetic metals' net moments too large, a few by over half. A weak moment can be several times too large, and even a large one may not be real.", "r²SCAN's large moments on Mn made several metals' volumes over 5% too large in our tests."], "caution": "Some of these results are doubtful; see the notes after them.", "values": {"magnetic_order": "ferrimagnetic", "kind_of_order_is_decided_in_this_method": true, "net_moment_μB_per_formula_unit": 2.56, "magnetisation_T": 0.47, "site_moments_μB": {"Mn1": [3.31, -3.47], "Mn2": [3.53, -3.53], "Fe1": 2.75, "Fe2": 2.95, "Fe3": 2.83, "Fe4": -2.95}, "spin_polarisation_at_fermi_level_percent": -38, "list_of_orders": [{"order": "the ground state's order (spins opposed in none of the Fe1–Fe3 pairs at 2.48 Å, half of the Fe3–Mn1 pairs at 2.61 Å, half of the Fe4–Mn1 pairs at 2.66 Å and half of the Fe4–Mn2 pairs at 2.66 Å)", "energy_meV_per_magnetic_atom": -38}, {"order": "spins opposed in none of the Fe1–Fe3 pairs at 2.48 Å, all of the Fe3–Mn1 pairs at 2.61 Å, none of the Fe4–Mn1 pairs at 2.66 Å and half of the Fe4–Mn2 pairs at 2.66 Å", "energy_meV_per_magnetic_atom": -31}, {"order": "spins opposed in none of the Fe1–Fe3 pairs at 2.48 Å, all of the Fe3–Mn1 pairs at 2.61 Å, none of the Fe4–Mn1 pairs at 2.66 Å and all of the Fe4–Mn2 pairs at 2.66 Å", "energy_meV_per_magnetic_atom": -30}, {"order": "parallel spins", "energy_meV_per_magnetic_atom": 0}, {"order": "Fe opposed to Mn (spins opposed in none of the Fe1–Fe3 pairs at 2.48 Å, all of the Fe3–Mn1 pairs at 2.61 Å, all of the Fe4–Mn1 pairs at 2.66 Å and all of the Fe4–Mn2 pairs at 2.66 Å)", "energy_meV_per_magnetic_atom": 71}, {"order": "spins opposed in all of the Fe1–Fe3 pairs at 2.48 Å, none of the Fe3–Mn1 pairs at 2.61 Å, none of the Fe4–Mn1 pairs at 2.66 Å and all of the Fe4–Mn2 pairs at 2.66 Å", "energy_meV_per_magnetic_atom": 108}]}, "structure": {"cell": {"a": 2.697, "c": 17.594}, "sites": [["Mn", "2g", 0, 0, 0.1906], ["Mn", "2g", 0, 0, 0.3963], ["Fe", "1a", 0, 0, 0], ["Fe", "1d", 0.5, 0.5, 0.5], ["Fe", "2h", 0.5, 0.5, 0.0896], ["Fe", "2h", 0.5, 0.5, 0.2927]], "relaxed_in": "r²SCAN", "starting_structure": "a guess, made by putting other elements into another crystal's structure, and relaxing or resizing it with learned potentials"}, "ground_state": {"method": "r²SCAN", "program": "dft", "energy_above_hull_meV_per_atom": 123}, "notes_on_the_results": {"notes": ["By their coarse meshes of k-points, the list's energies can be several meV off.", "The polarisation is averaged over about 0.1 eV, and is negative since it favours the minority spin.", "Spins are parallel out to 2.47 Å, and opposed in half of the Fe3–Mn1 pairs at 2.61 Å and in half of the Fe4–Mn1 pairs at 2.62 Å.", "This is the lowest state found from 90 collinear starts. The list's distances and energies, per Mn or Fe atom, are from rougher runs with fewer k-points, on the structure relaxed from parallel spins. With the two compared states relaxed and with the full k-points, this state lies 46 meV per Mn or Fe atom below parallel spins. The list leaves out further states, from −25 up.", "By our own fit to the orders' energies, the couplings compete. So a non-collinear order, which this search leaves out, is likely to be lower.", "In its magnetic order, a distortion shifts atoms by up to 0.04 Å, which is averaged out in the structure that is given."]}}